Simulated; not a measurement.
{"formula": "C10H10Cl2N6O2Zn", "space_group": "P2_1/m", "property": "refractive index and optical absorption", "method": {"name": "r²SCAN+rVV10 by independent particles, moved to HSE06's gap, without excitons, local fields, phonons or spin–orbit coupling", "program": "dft", "known_error": "In our tests on three crystals of molecules or rare-gas atoms the refractive index was 6 to 9% too high, partly because their relaxed cells are denser than the measured ones."}, "notes": ["Local fields, which are strong in a molecule or a molecular ion, would lower the index most along its bonds, and can halve the birefringence, though they hardly changed a carbonate's.", "The onsets rest on HSE06's gap, which is too narrow in such crystals, and leave out excitons, which lower a real edge and so take back much of that error, or reverse it. In our two tests, that gap lay 0.3 and 0.4 eV above the measured edge of absorption.", "Coordinates of k are in the reciprocal axes of the conventional cell.", "The remaining notes are on the crystal's structure and ground state.", "In a crystal of molecules, the gap in r²SCAN+rVV10 was typically 35 to 45% narrower than by G₀W₀ in our tests."], "structure": {"cell": {"a": 5.226, "b": 19.019, "c": 6.815, "beta": 103.72}, "sites": [["Zn", "2e", 0.1436, 0.25, 0.1977], ["C", "4f", 0.218, 0.6041, 0.7167], ["C", "4f", 0.4103, 0.6506, 0.6853], ["C", "4f", 0.3628, 0.1362, 0.9852], ["C", "4f", 0.4459, 0.5888, 0.042], ["C", "4f", 0.4742, 0.5546, 0.2433], ["O", "4f", 0.3145, 0.0598, 0.6281], ["N", "4f", 0.2355, 0.5734, 0.8947], ["N", "4f", 0.2663, 0.5193, 0.2715], ["N", "4f", 0.3832, 0.1668, 0.1644], ["H", "4f", 0.0477, 0.5928, 0.595], ["H", "4f", 0.0989, 0.5159, 0.1617], ["H", "4f", 0.198, 0.1508, 0.8626], ["H", "4f", 0.2789, 0.0079, 0.4038], ["H", "4f", 0.3973, 0.6757, 0.5405], ["Cl", "2e", 0.1397, 0.25, 0.5194], ["Cl", "2e", 0.8164, 0.25, 0.9276]], "relaxed_in": "r²SCAN+rVV10", "starting_structure": "a measured one from the Crystallography Open Database"}, "values": {"refractive_index_at_long_wavelengths": 1.78, "electronic_permittivity": 3.16, "refractive_index_at_589_nm": 1.82, "refractive_index_at_589_nm_by_polarisation": {"along b": 1.71, "at 23° from a": 1.77, "at 37° from c": 1.98}, "birefringence_at_long_wavelengths": 0.24, "birefringence_at_589_nm": 0.267, "abbe_number": 22, "onset_of_direct_absorption_at_1_per_μm_eV": 3.98, "onset_above_band_gap_eV": 0.15, "onset_of_direct_absorption_at_10_per_μm_eV": 4.16, "direct_absorption_at_589_nm_per_μm": 0, "efficiency_of_an_ideal_solar_cell_0.5_μm_thick_by_direct_absorption_percent": 0.1}, "ground_state": {"method": "r²SCAN+rVV10", "program": "dft", "energy_above_hull_meV_per_atom": 194, "magnetic_order": "none"}, "notes_on_the_results": {"notes": ["Every transition is moved up by 1.05 eV, which makes the least direct gap 3.85 eV, as in HSE06. That is also its band gap, to within 0.02 eV.", "The transition across r²SCAN+rVV10's least direct gap, at a point near k = (0.33, 0, 0), is weak: its Kane energy 2|p|²/m is 0.02 eV, as a mean over polarisations. That is summed over the 2 transitions within about 0.03 eV of the lowest. The first transition at that point whose mean Kane energy is 1 eV or more lies 1.18 eV higher.", "Some polarisation reaches 1 per μm at 3.89 eV, and at 4.09 eV all of them do, a spread of 0.20 eV. The first polarisation lies at 4° from c and the last at 17° from a, 63° apart.", "Up to 11 eV, the mean ε₂, smoothed by 0.1 eV, has peaks of 2.9 at 5.5 eV, 1.4 at 6.7 eV and 3.5 at 8.0 eV.", "The remaining notes are on the crystal's structure and ground state.", "Its volume ends 7% smaller than in the measured structure from which it began. The calculation leaves out thermal and zero-point expansion."]}, "run_times": {"this_property": ["HSE06 single point with band energies (62 atoms, 18 k-points, bands at 7 k-points): 50 s on 32 vCPUs (AMD EPYC).", "r²SCAN+rVV10 single point with independent-particle optics (62 atoms, 24 k-points, 12-point k-mesh for the optics, 273 bands, k·p interpolation between the k-points): 62 s on 16 vCPUs (Intel Xeon).", "r²SCAN+rVV10 single point with independent-particle optics (62 atoms, 24 k-points, 1 k-point for the optics, 89 empty bands): 30 s on 16 vCPUs (Intel Xeon).", "Together these used 51 vCPU-minutes."]}}